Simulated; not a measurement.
{"formula": "SrLaSn", "space_group": "P6_3/mmc", "property": "Mössbauer parameters", "of": {"nucleus": "119Sn"}, "method": {"name": "r²SCAN", "program": "dft", "known_error": "In our tests its isomer shifts missed 27 measured ones by 0.12 mm/s on average, and its splittings were typically a quarter off, and too large for tin(II)."}, "notes": ["The parameters are for atoms at rest. Velocities are for the γ ray of 23.87 keV. The splitting has the sign of eQVzz, for the excited level's tabulated quadrupole moment Q of −132 mb (Stone, IAEA, INDC(NDS)-0833, 2021).", "The isomer shift is against CaSnO₃ or SnO₂, from the density at the nucleus by a straight line that is fitted to the measured shifts of 27 sites. How well it ranks similar crystals hasn't been tested.", "Spin–orbit coupling is left out, which can move the gradients at and beside Sn. In our tests it moved some heavy elements' by next to nothing, and Bi's in Bi₂Se₃ by over half."], "values": {"sites": {"Sn": {"isomer_shift_mm_per_s": 1.81, "quadrupole_splitting_mm_per_s": -0.37, "Vzz_1e21_V_per_m2": 4.5, "asymmetry": 0, "Vzz_axis": "along c (towards a neighbouring La)"}}}, "structure": {"cell": {"a": 5.691, "c": 7.208}, "sites": [["Sr", "2a", 0, 0, 0], ["La", "2c", "1/3", "2/3", 0.25], ["Sn", "2d", "1/3", "2/3", 0.75]], "relaxed_in": "r²SCAN", "starting_structure": "a calculated one from the Open Quantum Materials Database"}, "ground_state": {"method": "r²SCAN", "program": "dft", "energy_above_hull_meV_per_atom": 94, "magnetic_order": "none"}, "notes_on_the_results": {"notes": ["By Löwdin's projections, Sn's valence shell holds 1.33 s and 3.12 p electrons, of which the p orbital along the axis of Vzz holds 1.02 electrons, and the two across it 1.05 each on average. These counts move charge from anions to cations, so they compare only between sites with like neighbours, and to about 0.03 electron. In our tests an imbalance of under 0.2 electron followed the gradient poorly. In a few test crystals an s electron was worth about +3.6 mm/s of shift, and a p electron −0.4."]}, "run_times": {"this_property": ["r²SCAN single point with electric field gradients (6 atoms, 2,700 k-points): 12 s on 16 vCPUs (AMD EPYC).", "r²SCAN single point with electric field gradients (6 atoms, 1,089 k-points): 17 s on 4 vCPUs (AMD EPYC).", "r²SCAN single point (6 atoms, 567 k-points): 16 s on 4 vCPUs (AMD EPYC).", "Together these used 5.4 vCPU-minutes."]}}